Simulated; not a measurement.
{"formula": "Ca4N2S", "space_group": "Cmcm", "property": "lattice thermal conductivity", "of": {"temperature_K": 600}, "method": {"name": "the phonons' Boltzmann equation with three-phonon, four-phonon and isotope scattering, and wave-like tunnelling between branches, on forces from r²SCAN", "program": "The DFT code, phono3py 4.13 and FourPhonon 1.3, with our own scripts for the force constants", "known_error": "In our test of r²SCAN near 300 K on 7 crystals with such strongly damped phonons, it was typically a factor of 1.4 from the measured value, and mostly too low."}, "notes": ["The crystal is taken as perfectly ordered, and any mixing of its elements on one kind of site, as in a solid solution, would usually lower the conductivity, and greatly if their masses differ widely.", "The conductivity is a mean over directions, for the perfect lattice as it is at 0 K, whether or not that survives to this temperature.", "The force constants were fitted to the forces in 100 randomly displaced supercells, with Born charges found by perturbation theory with r²SCAN.", "The strongest bonds set the cubic forces' share, which says little of a loosely held atom.", "The carriers' medians are weighted by the heat that each mode carries, and that of the free path needn't be the product of the other two. These medians follow whichever modes still carry the heat, so more scattering can raise them.", "Branches are counted from the lowest at each wavevector.", "The phonons' mesh has 650 wavevectors, and a listed mode's share of the heat is that of all its equivalent wavevectors together. The modes nearest Γ also stand for the longer waves that the mesh misses, so their shares, and those of the lowest frequencies, depend on the mesh. The four-phonon rates are sampled at random, so the lifetime and share of a mode that is scattered mostly that way can be far off.", "Tunnelling between branches is in the conductivity, and is left out of the shares of the heat and of the medians.", "An element's sites are numbered in the order in which the structure lists them.", "Wavevectors q are in the reciprocal axes of the conventional cell.", "The remaining notes are on the crystal's structure and ground state.", "The gap in r²SCAN is typically 20 to 30% too narrow, by our tests."], "caution": "Some of these results are doubtful; see the notes after them.", "structure": {"cell": {"a": 3.667, "b": 12.106, "c": 11.931}, "sites": [["Ca", "4a", 0, 0, 0], ["Ca", "4c", 0, 0.4439, 0.25], ["Ca", "8f", 0, 0.2642, 0.604], ["N", "8f", 0, 0.3639, 0.069], ["S", "4c", 0, 0.1111, 0.25]], "relaxed_in": "r²SCAN", "starting_structure": "a calculated one from the Alexandria database"}, "values": {"conductivity_W_per_m_K": 2.2, "conductivity_by_axis_W_per_m_K": {"a": 2.7, "b": 1.9, "c": 2.0}, "isotopically_pure_conductivity_W_per_m_K": 2.2, "conductivity_in_100_nm_grains_W_per_m_K": 2.0, "conductivity_by_axis_within_one_100_nm_grain_W_per_m_K": {"a": 2.5, "b": 1.7, "c": 1.8}, "frequency_below_which_heat_is_carried_in_100_nm_grains_cm-1": {"50%": 95, "90%": 261}, "percent_of_heat_by_the_lowest_three_branches_in_100_nm_grains": 49, "lattice_thermal_diffusivity_mm2_per_s": 1.1, "isochoric_heat_capacity_MJ_per_m3_K": 2.12, "heat_carriers": {"median_free_path_nm": 6.0, "median_speed_km_per_s": 3.4, "median_lifetime_ps": 1.8, "percent_of_heat_capacity_that_carries_half_the_heat": 1.5}, "frequency_below_which_heat_is_carried_cm-1": {"50%": 84, "90%": 239}, "percent_of_heat_by_frequency_cm-1": {"0 to 50": 23, "50 to 100": 35, "100 to 150": 17, "150 to 200": 10, "200 to 250": 5, "250 to 300": 3, "300 to 350": 2, "over 350": 4}, "percent_of_heat_by_branch": {"1": 16, "2": 20, "3": 20, "4": 6, "5": 7, "6": 2, "7 to 42": 30}, "modes_that_carry_the_most_heat": [{"branch": 3, "at": "q = (0, 1/5, 0)", "equivalent_wavevectors": 2, "frequency_cm-1": 38, "speed_km_per_s": 6.9, "lifetime_ps": 14, "percent_of_heat": 3.0}, {"branch": 3, "at": "q = (0, 0, 1/5)", "equivalent_wavevectors": 2, "frequency_cm-1": 37, "speed_km_per_s": 6.6, "lifetime_ps": 13, "percent_of_heat": 2.8}, {"branch": 3, "at": "q = (0, 1/5, 1/5)", "equivalent_wavevectors": 4, "frequency_cm-1": 54, "speed_km_per_s": 6.7, "lifetime_ps": 6.6, "percent_of_heat": 2.5}, {"branch": 2, "at": "q = (1/13, 1/5, 1/5)", "equivalent_wavevectors": 8, "frequency_cm-1": 46, "speed_km_per_s": 4.2, "lifetime_ps": 6.0, "percent_of_heat": 1.8}, {"branch": 3, "at": "q = (1/13, 0, 1/5)", "equivalent_wavevectors": 4, "frequency_cm-1": 59, "speed_km_per_s": 6.6, "lifetime_ps": 3.8, "percent_of_heat": 1.6}, {"branch": 3, "at": "q = (1/13, 0, 0)", "equivalent_wavevectors": 2, "frequency_cm-1": 52, "speed_km_per_s": 7.2, "lifetime_ps": 4.7, "percent_of_heat": 1.6}, {"branch": 2, "at": "q = (0, 1/5, 1/5)", "equivalent_wavevectors": 4, "frequency_cm-1": 29, "speed_km_per_s": 3.5, "lifetime_ps": 15, "percent_of_heat": 1.6}, {"branch": 2, "at": "q = (1/13, 1/5, 0)", "equivalent_wavevectors": 4, "frequency_cm-1": 39, "speed_km_per_s": 4.3, "lifetime_ps": 8.2, "percent_of_heat": 1.5}], "heat_capacity_weighted_anharmonic_linewidth_percent_of_frequency": 5.9, "cubic_forces_at_classical_thermal_displacements_percent_of_harmonic": 23, "four_phonon_percent_of_heat_carrying_phonons_scattering": 18, "tunnelling_percent_of_conductivity": 25}, "ground_state": {"method": "r²SCAN", "program": "dft", "energy_above_hull_meV_per_atom": 17, "magnetic_order": "none"}, "notes_on_the_results": {"notes": ["The conductivity would be 20% higher without four-phonon scattering, and 1% lower in the relaxation-time approximation.", "Our own correction for the longest sound waves, which phono3py's mesh samples poorly, gives 8% of the conductivity.", "The grains' walls are taken to scatter every phonon. The conductivity in grains includes 0.55 W/(m K) of tunnelling, which was calculated again with the walls' scattering added to the modes' widths. The values by axis within one grain include tunnelling.", "Tunnelling isn't calculated again for the mean values without four-phonon scattering and with one isotope of each element, but is held at 0.55 W/(m K).", "By the fitted force constants, the lowest optical mode at Γ is 73 cm⁻¹, moving the atoms mostly along a, with 76% of its kinetic energy on Ca (64% on Ca3 and 12% on Ca1) and 24% on N; and the lowest mode of the waves that double the cell, at q = (0, 0, 1/2), is 45 cm⁻¹, moving the atoms mostly along a, with 73% of its kinetic energy on Ca (42% on Ca3 and 16% on Ca1), 15% on N and 12% on S. A mode can be low because its atoms are heavy, so these shares needn't show which atom is held most loosely.", "At 600 K its phonons are strongly damped. Heat then also shifts their frequencies, which is left out, and can change the value by a third or more.", "A separate calculation of its harmonic spectrum, by frozen waves, found no imaginary mode at its own wavevectors."]}, "run_times": {"this_property": ["Drawing of randomly displaced supercells: 1 s on 4 vCPUs (AMD EPYC).", "r²SCAN single point, 100 runs: from 7 s (42 atoms, 10 k-points) to 32 s (70 atoms, 16 k-points) on 16 vCPUs (AMD EPYC), summing to 28 min.", "r²SCAN single point, 4 runs (42 atoms, 2×2×2 k-mesh): 23 to 26 s each on 4 vCPUs (AMD EPYC), summing to 97 s.", "r²SCAN DFPT permittivity and Born charges with their ground state (14 atoms, 80 k-points, further k-points of its own for the field's response): 35 s on 16 vCPUs (AMD EPYC).", "phono3py and FourPhonon, phonon Boltzmann transport with three-phonon scattering and randomly sampled four-phonon processes, after a fit of force constants to given forces (14 atoms, 650 three-phonon q-points): 3.4 min on 16 vCPUs (Intel Xeon).", "Together these used 8.7 vCPU-hours."]}}